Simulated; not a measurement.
{"formula": "PdAg2Au6", "space_group": "C2/m", "property": "Mössbauer parameters", "of": {"nucleus": "197Au"}, "method": {"name": "r²SCAN", "program": "dft", "known_error": "Those of linear gold(I) were 11 to 38% too small, and those of square-planar gold(III) up to 1.9 mm/s off, most of all where the measured one is near zero."}, "notes": ["Spin–orbit coupling is left out, which can move the gradients at and beside Au. In our tests it moved some heavy elements' by next to nothing, and Bi's in Bi₂Se₃ by over half.", "Where the asymmetry is near 1, the signs and Vzz's axis say little.", "The remaining notes are on the crystal's structure and ground state.", "The crystal's structure is within 0.1 Å of space group Immm."], "caution": "Some of these results are doubtful; see the notes after them.", "structure": {"cell": {"a": 9.642, "b": 7.882, "c": 4.81, "beta": 119.29}, "sites": [["Pd", "2a", 0, 0, 0], ["Ag", "4i", 0.3322, 0, 0.3326], ["Au", "4h", 0, 0.1797, 0.5], ["Au", "8j", 0.1649, 0.3149, 0.1647]], "relaxed_in": "r²SCAN", "starting_structure": "a calculated one from the Alexandria database"}, "values": {"sites": {"Au1": {"isomer_shift_mm_per_s": null, "quadrupole_splitting_mm_per_s": -0.41, "Vzz_1e21_V_per_m2": -3.45, "asymmetry": 0.84, "Vzz_axis": "along c"}, "Au2": {"isomer_shift_mm_per_s": null, "quadrupole_splitting_mm_per_s": -0.53, "Vzz_1e21_V_per_m2": -4.9, "asymmetry": 0.37, "Vzz_axis": "at 21° to its shortest bond (to Au)"}}}, "ground_state": {"method": "r²SCAN", "program": "dft", "energy_above_hull_meV_per_atom": 68, "magnetic_order": "none"}, "notes_on_the_results": {"notes": ["The parameters are for atoms at rest. Velocities are for the γ ray of 77.3 keV. The splitting has the sign of eQVzz, for the ground level's tabulated quadrupole moment Q of +547 mb (Stone, IAEA, INDC(NDS)-0833, 2021). A site's number counts its element's sites in the structure's order.", "At Au1 the isomer shift comes out as +0.27 mm/s.", "At Au1, a coarser mesh of k-points changes the quadrupole splitting by 0.05 mm/s.", "At Au2 the isomer shift comes out as +0.23 mm/s.", "At Au2, a coarser mesh of k-points changes the quadrupole splitting by 0.05 mm/s.", "By Löwdin's projections in the DFT code, Au1's d orbitals hold 9.77 electrons, and dxy + dx²−y² − (dxz + dyz)/2 − dz² is +0.01, with z along the axis of Vzz; Au2's d orbitals hold 9.78 electrons, and dxy + dx²−y² − (dxz + dyz)/2 − dz² is +0.01, with z along the axis of Vzz. These counts move charge from anions to cations, so they compare only between sites with like neighbours, and to about 0.03 electron. A positive imbalance makes Vzz more positive, but uneven p orbitals, which aren't counted, often outweigh it.", "The isomer shift is against a source in Pt, from the density at the nucleus by a straight line that is fitted to the measured shifts of 12 sites. It misses those by nearly a fifth of their range, so the shift isn't given as a value."]}, "run_times": {"this_property": ["r²SCAN single point with electric field gradients (9 atoms, 2,592 k-points): 61 s on 16 vCPUs (Intel Xeon).", "r²SCAN single point with electric field gradients on a coarser k-mesh as a check (9 atoms, 1,215 k-points): 72 s on 16 vCPUs (Intel Xeon).", "r²SCAN single point (9 atoms, 600 k-points): 22 s on 16 vCPUs (AMD EPYC).", "Together these used 41 vCPU-minutes."]}}